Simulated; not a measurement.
{"formula": "AgBi2S3F", "space_group": "P2_1/m", "property": "relaxed structure and formation energy", "method": {"name": "r²SCAN", "program": "dft", "known_error": "On compounds other than oxides and halides in our tests, it missed measured formation enthalpies by 0.06 eV per atom and volumes by 1.6% on average. Its competing phases and elements may have used any of our builds. Put on one zero, their energies agreed within 0.13 meV per atom in nine of ten, but about one magnetic run in fifty ended in another state."}, "notes": ["The values with spin–orbit coupling rest on a further run, with no atom moved. All the others leave it out. In our tests on four compounds of Pb, formation energies lay 0.12 eV per atom below measured enthalpies on average without the coupling, and 0.03 below with it.", "The hull is built from a list of measured and predicted phases of these elements, in the same method. Most of those were relaxed by a learned potential and then loosely by DFT, which in a few left the potential's cell as it was.", "In our tests the cohesive energies of 22 transition metals missed by 0.4 eV per atom on average, and a compound carries its elements' errors in proportion.", "Without spin–orbit coupling, which lowers free atoms of Tl, Pb, Bi and Po, the cohesive energy is too high.", "A label such as Bi1 counts that element's sites, in the structure's order.", "Our list of phases has no other structure of this formula, so none was compared.", "r²SCAN puts Cu's and Ag's filled d levels too high, so such a compound's gap is typically 0.6 to 1.1 eV too narrow, and can close.", "With spin–orbit coupling a gap in r²SCAN is usually too narrow, so it needn't be nearer the real one than the gap without."], "values": {"formation_energy_eV_per_atom": -0.736, "energy_above_hull_meV_per_atom": 48, "cohesive_energy_eV_per_atom": 3.19, "band_gap_eV": 0.99, "gap_is_direct": false, "least_direct_gap_eV": 1.53, "density_g_per_cm3": 6.97, "volume_Å3_per_atom": 21.83, "magnetic_order": "none", "formation_energy_with_spin_orbit_eV_per_atom": -0.639, "band_gap_with_spin_orbit_eV": 0.82, "least_direct_gap_with_spin_orbit_eV": 1.01, "dimensions_of_bonding": 3, "is_polar": false, "nearest_neighbours_Å": {"Bi–F": 2.46, "Bi–S": 2.59, "Ag–S": 2.72}, "neighbours": {"Ag": "6 S at 2.72 to 2.97 Å and 2 Ag at 3.03 Å [1 more S at 3.48 Å]", "Bi1": "3 F (2 at 2.46 and 1 at 2.92 Å) and 4 S (2 at 2.74, 1 at 2.79 and 1 at 2.93 Å)", "Bi2": "5 S (1 at 2.59, 2 at 2.79 and 2 at 2.86 Å)", "S1": "3 Bi (2 at 2.74 and 1 at 2.79 Å) and 1 Ag at 2.84 Å", "S2": "3 Ag (2 at 2.76 and 1 at 2.97 Å) and 3 Bi (2 at 2.79 and 1 at 2.93 Å)", "S3": "3 Bi (1 at 2.59 and 2 at 2.86 Å) and 2 Ag at 2.72 Å", "F": "3 Bi (2 at 2.46 and 1 at 2.92 Å, the nearest two 107° apart)"}, "shortest_distances_of_other_pairs_Å": {"Ag–Bi": 3.73, "Bi–Bi": 3.96}, "lowest_mixture_of_other_formulas": [{"formula": "AgBi3S5", "space_group": "C2/m", "share_of_atoms": 0.429, "formation_energy_eV_per_atom": -0.383, "structure_is_from": "the Materials Project"}, {"formula": "AgBiS2", "space_group": "P3_121", "share_of_atoms": 0.381, "formation_energy_eV_per_atom": -0.32, "structure_is_from": "our own calculations"}, {"formula": "BiF3", "space_group": "Pnma", "share_of_atoms": 0.191, "formation_energy_eV_per_atom": -2.612, "structure_is_from": "the Materials Project"}], "energy_above_that_mixture_meV_per_atom": 48}, "structure": {"cell": {"a": 7.356, "b": 3.955, "c": 10.937, "beta": 106.15}, "sites": [["Ag", "2e", 0.0375, 0.25, 0.4048], ["Bi", "2e", 0.2139, 0.25, 0.947], ["Bi", "2e", 0.5115, 0.25, 0.3357], ["S", "2e", 0.0447, 0.25, 0.1463], ["S", "2e", 0.23, 0.25, 0.682], ["S", "2e", 0.7007, 0.25, 0.5736], ["F", "2e", 0.6109, 0.25, 0.9477]], "relaxed_in": "r²SCAN", "before_relaxation": {"source": "a calculated one from the Open Quantum Materials Database", "space_group": "P2_1/m", "cell": {"a": 7.598, "b": 3.958, "c": 10.584, "beta": 106.08}, "sites": [["Ag", "2e", 0.0516, 0.25, 0.4087], ["Bi", "2e", 0.2143, 0.25, 0.9503], ["Bi", "2e", 0.5203, 0.25, 0.3326], ["S", "2e", 0.0318, 0.25, 0.1479], ["S", "2e", 0.2204, 0.25, 0.6758], ["S", "2e", 0.6914, 0.25, 0.5818], ["F", "2e", 0.6117, 0.25, 0.9298]]}}, "notes_on_the_results": {"notes": ["DFT reaches this structure both by itself and after a learned potential has taken the relaxation's first steps. No distortion of lower symmetry was looked for, except any that an order of spins or orbitals brings, so the crystal may be unstable against one.", "Through its 6 S, Ag shares edges with 4 Ag and 6 Bi, and corners with 6 Bi. Through its 4 S and 3 F, Bi1 shares edges with 2 Ag and 6 Bi, and corners with 2 Ag and 2 Bi. Through its 5 S, Bi2 shares edges with 4 Ag and 4 Bi, and corners with 4 Ag and 2 Bi (Bi–S–Bi 107°).", "The formation energy is relative to fcc Ag, rhombohedral Bi, orthorhombic S₈ and F₂ molecules.", "No moments survive from a start with parallel spins.", "The band gap is indirect, from a point near k = (0.47, 0.18, −0.01) to the zone-boundary point k = (0.5, 0, −0.5). The least direct gap lies at a point near k = (0.31, 0, −0.1). Here k is in the reciprocal axes of the conventional cell."]}, "run_times": {"relaxation_and_ground_state": ["The learned potential PET-MAD, first guess at the structure, which DFT may not use (14 atoms): 10 s on 4 vCPUs (AMD EPYC).", "r²SCAN single point, 3 runs (14 atoms): from 8 s (24 k-points) to 14 s (30 k-points, spin-polarised) on 4 vCPUs (AMD EPYC), summing to 35 s.", "r²SCAN single point (14 atoms, 140 k-points): 9 s on 16 vCPUs (AMD EPYC).", "r²SCAN relaxation, 2 runs (14 atoms, 30 k-points, 8 steps): 10 to 12 s each on 16 vCPUs (AMD EPYC).", "r²SCAN single point with band energies, 2 runs (14 atoms, 30 k-points): 9 s (bands at 54 k-points) and 12 s (bands at 90 k-points) on 16 vCPUs (AMD EPYC).", "r²SCAN single point with band energies, 2 runs (14 atoms, 30 k-points): 12 s (bands at 15 k-points) and 14 s (bands at 10 k-points) on 4 vCPUs (AMD EPYC).", "r²SCAN+SOC single point with band energies, 2 runs (14 atoms, 24 k-points): 15 s (with a search for the band edges over many further k-points) and 16 s (bands at 14 k-points) on 16 vCPUs (AMD EPYC).", "Together these used 27 vCPU-minutes."]}}